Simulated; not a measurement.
{"formula": "CaBiS2F", "space_group": "P4/nmm", "property": "surface energy and band edges", "of": {"face": "(1 0 0)", "termination": "CaBiS2F, with CaBiS2F at 1.96 Å beneath it as cut"}, "method": {"name": "r²SCAN+rVV10 on a slab, with HSE06 for the band edges that are marked so", "program": "dft", "known_error": "In our tests on ten faces, ionisation energies were on average 0.4 eV off in HSE06 and 0.8 in r²SCAN, and up to 1.1 and 1.7 too low (MgO), and seven faces' affinities 0.3 and 0.4 eV off on average, and up to 0.9 and 1.2; the surface energy is untested."}, "notes": ["The band edges are the crystal's own, and leave out the face's states in the gap.", "Layers, chains or molecules can stay where the learned potential left them, with forces under the limit, so the outer atoms' moves are unsure.", "The cut breaks 7.4 Bi–S (2.80 Å), 7.4 Ca–S (3.02 Å) and 3.7 Ca–F (2.36 Å) bonds per nm², for the two new faces together.", "The slab is bare and stoichiometric. A learned potential (PET-OMat) chose its cut and starting positions, from which r²SCAN+rVV10 relaxed it, with its middle held. A reconstruction may have been missed.", "The remaining notes are on the crystal's structure and ground state.", "The ground state's two gaps alone don't show whether spin–orbit coupling has inverted the bands.", "Without spin–orbit coupling, the gap in r²SCAN+rVV10 of a compound of Pb, Bi or Po can be far wider than the real one, as it is in PbTe and Bi₂Te₃.", "With spin–orbit coupling a gap in r²SCAN+rVV10 is usually too narrow, unless the bands are inverted, so it needn't be nearer the real one than the gap without."], "caution": "Some of these results are doubtful; see the notes after them.", "structure": {"origin_choice": 2, "cell": {"a": 3.93, "c": 13.745}, "sites": [["Ca", "2c", 0.25, 0.25, 0.0945], ["Bi", "2c", 0.25, 0.25, 0.6371], ["S", "2c", 0.25, 0.25, 0.3905], ["S", "2c", 0.25, 0.25, 0.8187], ["F", "2a", 0.75, 0.25, 0]], "relaxed_in": "r²SCAN+rVV10", "starting_structure": "a calculated one from the Alexandria database", "slab": {"atoms": 50, "thickness_A": 19.6, "surface_cell": {"a": 3.93, "b": 13.74, "gamma": 90.0}}}, "values": {"surface_energy_J_per_m2": 0.7, "ionisation_energy_eV": 4.87, "electron_affinity_eV": 3.96, "ionisation_energy_hse06_eV": 4.99, "electron_affinity_hse06_eV": 3.88, "gap_at_face_eV": 0.56, "empty_surface_states_below_conduction_bottom_eV": 0.35, "tensile_surface_stress_averaged_over_directions_N_per_m": 0.4, "outer_atoms_move_out_from_slab_middle_A": {"Ca": -0.45, "Bi": 0.01, "S": {"least": -0.07, "greatest": 0.1}, "F": -0.08}}, "ground_state": {"method": "r²SCAN+rVV10", "program": "dft", "energy_above_hull_meV_per_atom": 26, "magnetic_order": "none"}, "notes_on_the_results": {"notes": ["The surface energy isn't converged with thickness: a thinner slab gives 0.59 J/m².", "The values leave out spin–orbit coupling, which takes the crystal's gap from 0.91 to 0.37 eV, and can move both band edges. If it inverts the bands, the real face may have states that cross the gap."]}, "run_times": {"this_property": ["The learned potential PET-OMat, first guess at the structure, which DFT may not use (10 atoms): 9 s on 4 vCPUs (AMD EPYC).", "The learned potential PET-OMat, screening and relaxations of candidate slabs, 3 runs (at most 128 atoms): from 45 s (1 face) to 3.9 min (13 faces) on 16 vCPUs, summing to 5.5 min.", "r²SCAN+rVV10 relaxation in a fixed cell (10 atoms, 25 k-points, cell with vacuum, 5 steps): 22 s on 4 vCPUs (Intel Xeon).", "r²SCAN+rVV10 relaxation in a fixed cell, 7 runs (cell with vacuum): from 4 s (20 atoms, 25 k-points, 2 steps) to 2.6 min (70 atoms, 6 k-points, 6 steps) on 16 vCPUs, summing to 6.7 min.", "r²SCAN+rVV10 single point, 7 runs: from 10 s (10 atoms, 72 k-points) to 28 s (20 atoms, 36 k-points, cell with vacuum) on 4 vCPUs (Intel Xeon), summing to 2.1 min.", "r²SCAN+rVV10 single point, 9 runs (cell with vacuum): from 7 s (30 atoms, 10 k-points) to 60 s (70 atoms, 8 k-points) on 16 vCPUs, summing to 5.2 min.", "r²SCAN+rVV10 single point with band energies, 4 runs (cell with vacuum): from 14 s (20 atoms, 36 k-points, bands at 23 k-points) to 3.5 min (70 atoms, 8 k-points, bands at 18 k-points) on 16 vCPUs (Intel Xeon), summing to 7.1 min.", "r²SCAN+rVV10 single point with band energies, 2 runs (10 atoms, bands at 1 k-point): 8 s (36 k-points) and 17 s (98 k-points) on 4 vCPUs (Intel Xeon).", "HSE06 single point with band energies (10 atoms, 98 k-points, bands at 1 k-point): 21 s on 16 vCPUs (AMD EPYC).", "HSE06 single point, 4 runs (cell with vacuum): from 16 s (10 atoms, 16 k-points) to 2.8 min (50 atoms, 3 k-points) on 16 vCPUs (Intel Xeon), summing to 6.6 min.", "Together these used 8.6 vCPU-hours.", "These runs were for 4 cuts of its faces together."]}}